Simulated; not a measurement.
{"formula": "SrMg2Cu2", "space_group": "I4/mmm", "property": "Bader charges", "method": {"name": "r²SCAN, with Bader's analysis of the density", "program": "our DFT code", "known_error": "In our tests on over 100 crystals, our DFT code's and VASP's mean charges of an element differed by 0.01 e in the median, and by about 0.3 e at most, in perchlorates, where our DFT code's match a calculation with all the electrons."}, "notes": ["A Bader charge is not an oxidation state: in a salt it's usually smaller, and in an alloy it also counts how the atoms share the space.", "Our own script averages the atoms' charges, and gives any maximum of the density on a bond between two like atoms of a non-metal or metalloid to those atoms.", "Electrons between the atoms, as in an electride, count as an atom's unless the density has a maximum there."], "structure": {"cell": {"a": 4.359, "c": 11.608}, "sites": [["Sr", "2a", 0, 0, 0], ["Mg", "4d", 0, 0.5, 0.25], ["Cu", "4e", 0, 0, 0.395]], "relaxed_in": "r²SCAN", "starting_structure": "a calculated one from the Alexandria database"}, "values": {"mean_charges_e": {"Sr": 1.34, "Mg": 1.24, "Cu": -1.91}, "mean_basin_volumes_Å3": {"Sr": 20.4, "Mg": 9.9, "Cu": 35.0}}, "ground_state": {"method": "r²SCAN", "program": "our DFT code", "energy_above_hull_meV_per_atom": 66, "magnetic_order": "none"}, "notes_on_the_results": {"notes": ["The remaining notes are on the crystal's structure and ground state.", "Another structure of this formula, one from Alexandria in space group C2/m, lies 18 meV per atom below the crystal."]}, "run_times": {"this_property": ["Our DFT code, r²SCAN single point with Bader charges (5 atoms, 864 k-points): 18 s on 4 vCPUs (Intel Xeon)."]}}